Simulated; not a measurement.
{"material": "amorphous SiO₂/largely crystalline HfO₂ with an oxide layer of 75% Tb and 25% Ca", "family": "dipole layers between amorphous silica and largely crystalline hafnia", "design": {"dopant": "Tb", "codopant": "Ca", "share": 25}, "added_cations_1e14_per_cm2": {"Ca": 1.81, "Tb": 5.44}, "method": "Learned potentials made this structure. NEP89 quenched the two films, and PET-MAD relaxed them, and then, with every mass set to 25 u, melted the middle of the stack at 5000 K, held it at 3200 K for 4.5 ps, cooled it to 1400 K in 9 ps and then to 100 K, and relaxed it. r²SCAN in our DFT code at 500 eV (PAW, Γ point, dipole correction) then relaxed it for up to 12 steps, towards 0.12 eV/Å. Atoms tagged 0 stayed where the potentials put them, and those tagged 2 moved as one body. The undoped stacks' and crystalline oxides' values were calculated beforehand in our DFT code, with the same PAW files. A threshold shift is the vacuum step of a blank, which is the same stack with a layer of HfO₂, less this stack's. The learned potential is poor for open 4f shells, so it melted Y in place of Tb, and only the DFT relaxation tells the two apart. There Tb is trivalent, with its 4f electrons held in the core, so their levels are left out of the gap.", "check_against_measurements": "This method missed its check: for six elements, differences between mean shifts were 0.32 V off, where 0.25 was allowed and predicting no change gives 0.44. That supports a large change's direction, and not its size. The other quantities are unchecked. No measured shift was compared for Ca. No measured shift was compared for Tb.", "limits": "There is no silicon channel, gate metal or fixed charge, and the layer was put at the interface by hand. The potentials have no explicit long-range electrostatics. PET-MAD's energies favour large dipoles more than r²SCAN's do, so it probably exaggerates differences between layers. The slab's free faces can set its gap. The melt's height is fixed by an assumed volume for each oxide, which the added thickness mostly repeats.", "note": "This is one small glass. Its step scatters from glass to glass by 0.6 to 1.2 V, depending on the layer, so only the mean of many is a prediction. A state's shares are as our DFT code divides it among the atoms, and another division would give other shares.", "caution": "Some of these results are doubtful; see the notes after them.", "zero_of_the_shifts": "The blank only adds HfO₂ to HfO₂, which should shift nothing, yet its vacuum step lies 0.26 ± 0.05 V from that of the stack with no layer, for an unknown cause. So the zero of these shifts is unsure by about that much, and those from the blank were mostly more negative than the measured ones.", "threshold_shift_of_all_cells_V": {"mean": -0.544, "standard_error": 0.074, "cells": 127, "mean_from_the_stack_with_no_layer": -0.282}, "r2SCAN": {"vacuum_step_hafnia_less_silica_eV": -1.125, "slab_gap_eV": 4.113, "highest_filled_state_shares": {"O": 0.94, "Si": 0.01, "Hf": 0.03, "Tb": 0.01, "Ca": 0.0}, "lowest_empty_state_shares": {"O": 0.45, "Si": 0.0, "Hf": 0.53, "Tb": 0.02, "Ca": 0.0}, "threshold_shift_V": -0.652, "largest_force_left_eV_per_angstrom": 0.094, "dopants": {"Ca": {"effective_coordination_number": 4.67, "oxygen_bond_angstrom": 2.321, "share_of_its_oxygens_on_Si": 0.82, "share_of_its_oxygens_on_Hf": 0.27}, "Tb": {"effective_coordination_number": 5.67, "oxygen_bond_angstrom": 2.284, "share_of_its_oxygens_on_Si": 0.5, "share_of_its_oxygens_on_Hf": 0.5}}, "Si_O_Si_bridges": 38, "oxygens_on_one_Si": 20, "O_O_bonds": 0}, "structure_from_the_learned_potentials": {"cell_angstrom": [10.5, 10.5, 30.0], "elements": "O O Si O Si Si Si O O O O Si O O O O O O O Si O Si O Si O Si Si O O Si O Si O O O O O Si O O Si O Si Si O O Si O O O O Si Si O O O Si O Si O O O O O O O O Si O Si Si O O O O O Hf O O Hf Hf Hf O O Hf O O O O O Hf O O Hf Hf Hf Hf O O O O O Hf O Hf O O O Hf O O O O O O O Hf Hf Hf Hf Hf O Hf Hf O O O O O O Hf O O Hf O O O Hf O O Hf O O O O O Tb Ca O O Ca O O O Tb O Tb O O Tb Tb Tb O", "tags": "1010111001001001011010101001001001000011101110100000010011100111011000101121211111112112222112121211112112212112222211111121211111112111122111111111111111111111111", "positions_angstrom": [[3.54, 1.364, 10.286], [4.858, 1.587, 7.899], [5.103, 6.952, 9.78], [4.294, 5.002, 6.978], [7.708, 1.38, 14.051], [1.292, 0.639, 13.226], [4.019, 7.887, 16.602], [9.667, 4.363, 6.382], [8.791, 8.791, 8.525], [0.357, 1.26, 12.053], [9.619, 6.216, 8.045], [8.195, 3.984, 7.003], [4.565, 6.013, 10.958], [8.882, 0.385, 5.431], [7.023, 5.058, 6.647], [9.133, 2.83, 10.952], [2.601, 3.229, 6.166], [1.268, 1.63, 14.493], [6.665, 3.659, 10.643], [2.325, 1.642, 6.267], [1.98, 5.861, 17.811], [7.65, 1.052, 6.276], [1.559, 9.876, 10.574], [9.894, 7.629, 8.782], [3.841, 9.25, 11.198], [5.708, 5.776, 7.234], [1.197, 8.036, 6.506], [1.575, 4.796, 15.339], [0.794, 8.129, 8.103], [0.125, 5.529, 6.952], [5.982, 8.211, 10.345], [8.999, 10.402, 8.531], [2.305, 1.253, 7.87], [4.112, 4.001, 12.734], [0.942, 1.291, 5.524], [7.701, 0.554, 7.828], [5.988, 5.991, 8.822], [3.509, 1.893, 8.777], [5.855, 0.39, 11.29], [1.052, 9.533, 13.406], [4.204, 5.633, 12.542], [0.524, 9.231, 5.653], [5.493, 9.345, 11.43], [2.872, 0.06, 11.072], [8.405, 0.868, 12.665], [8.339, 3.732, 8.6], [1.604, 6.147, 16.202], [3.242, 3.494, 8.786], [4.696, 9.592, 7.343], [5.389, 7.23, 6.573], [7.774, 2.646, 6.224], [4.857, 0.524, 6.641], [4.173, 8.086, 7.25], [8.727, 5.361, 10.844], [3.883, 7.493, 8.744], [3.593, 0.827, 5.658], [8.181, 3.932, 10.232], [2.973, 6.606, 12.806], [9.379, 6.615, 11.645], [1.544, 5.079, 7.612], [6.196, 0.616, 5.743], [5.678, 8.908, 12.959], [2.878, 0.711, 12.615], [10.114, 7.485, 10.385], [0.556, 6.672, 5.885], [9.164, 0.378, 10.083], [8.358, 7.431, 12.593], [10.387, 0.167, 6.011], [2.803, 8.039, 6.39], [2.924, 4.26, 7.381], [9.379, 1.308, 11.409], [10.269, 0.291, 7.621], [5.063, 2.697, 21.183], [8.448, 1.012, 21.77], [6.078, 4.456, 22.746], [9.881, 2.63, 18.862], [1.804, 6.202, 23.722], [5.142, 6.344, 20.945], [7.515, 2.628, 20.005], [1.59, 6.338, 19.871], [6.141, 2.315, 18.514], [3.501, 0.629, 17.746], [5.588, 0.43, 18.068], [8.459, 7.893, 21.775], [9.489, 0.953, 23.5], [8.742, 4.541, 17.596], [0.125, 6.817, 16.081], [6.077, 0.955, 22.753], [8.275, 2.703, 23.847], [3.133, 7.954, 23.684], [6.966, 6.208, 22.127], [0.538, 4.58, 20.275], [2.023, 3.118, 17.431], [1.804, 9.699, 23.726], [3.945, 8.036, 21.774], [6.967, 2.704, 22.128], [2.401, 2.946, 15.515], [8.273, 6.198, 23.843], [0.485, 7.943, 20.502], [5.489, 5.91, 13.545], [7.442, 7.621, 18.137], [0.438, 0.866, 20.609], [9.491, 4.454, 23.487], [2.957, 7.936, 19.949], [8.778, 2.658, 16.89], [3.129, 0.951, 23.673], [0.052, 2.696, 22.784], [5.726, 4.566, 18.616], [6.967, 9.705, 22.131], [8.526, 4.353, 21.707], [2.606, 6.177, 21.842], [8.272, 9.699, 23.853], [0.051, 6.201, 22.787], [0.051, 9.699, 22.796], [6.076, 7.955, 22.754], [0.764, 4.449, 24.56], [3.974, 4.39, 21.788], [4.061, 0.938, 21.818], [3.691, 4.491, 17.896], [9.178, 4.501, 19.669], [8.735, 6.519, 16.828], [4.179, 2.573, 18.433], [9.489, 7.954, 23.496], [9.026, 8.038, 19.822], [3.131, 4.455, 23.672], [9.915, 9.623, 18.988], [3.159, 0.73, 19.984], [2.531, 9.68, 21.863], [9.833, 6.417, 18.813], [6.804, 2.925, 16.735], [5.952, 6.421, 19.061], [5.036, 9.69, 21.292], [0.764, 0.954, 24.569], [9.061, 0.841, 19.785], [7.642, 6.082, 20.162], [7.457, 5.71, 15.522], [3.652, 1.289, 15.842], [1.803, 2.7, 23.72], [0.762, 7.948, 24.568], [7.659, 9.698, 20.166], [1.483, 9.784, 19.893], [3.132, 4.684, 19.871], [7.055, 0.19, 14.957], [2.619, 2.758, 21.827], [2.782, 7.217, 15.757], [8.162, 1.002, 17.844], [7.111, 9.683, 16.96], [10.109, 8.076, 14.237], [8.367, 8.235, 15.714], [4.117, 4.099, 15.947], [4.782, 10.456, 14.363], [3.503, 9.144, 17.431], [6.412, 2.339, 13.645], [1.575, 0.398, 18.189], [1.715, 7.935, 11.717], [8.782, 2.233, 14.954], [1.578, 2.548, 19.662], [0.202, 6.56, 12.576], [4.569, 6.659, 17.581], [6.807, 7.513, 14.144], [5.323, 2.483, 11.651], [5.978, 4.179, 14.885], [5.306, 8.468, 15.755]]}, "structure_after_r2SCAN": {"cell_angstrom": [10.5, 10.5, 30.0], "elements": "O O Si O Si Si Si O O O O Si O O O O O O O Si O Si O Si O Si Si O O Si O Si O O O O O Si O O Si O Si Si O O Si O O O O Si Si O O O Si O Si O O O O O O O O Si O Si Si O O O O O Hf O O Hf Hf Hf O O Hf O O O O O Hf O O Hf Hf Hf Hf O O O O O Hf O Hf O O O Hf O O O O O O O Hf Hf Hf Hf Hf O Hf Hf O O O O O O Hf O O Hf O O O Hf O O Hf O O O O O Tb Ca O O Ca O O O Tb O Tb O O Tb Tb Tb O", "tags": "1010111001001001011010101001001001000011101110100000010011100111011000101121211111112112222112121211112112212112222211111121211111112111122111111111111111111111111", "positions_angstrom": [[3.478, 1.314, 10.266], [4.858, 1.587, 7.899], [5.055, 6.892, 9.775], [4.294, 5.002, 6.978], [7.561, 1.176, 13.985], [1.166, 0.496, 13.146], [3.806, 7.673, 16.505], [9.667, 4.363, 6.382], [8.791, 8.791, 8.525], [0.269, 1.203, 12.003], [9.619, 6.216, 8.045], [8.195, 3.984, 7.003], [4.46, 5.914, 10.887], [8.882, 0.385, 5.431], [7.023, 5.058, 6.647], [9.016, 2.788, 10.984], [2.601, 3.229, 6.166], [1.047, 1.407, 14.457], [6.58, 3.642, 10.58], [2.325, 1.642, 6.267], [1.77, 5.638, 17.652], [7.65, 1.052, 6.276], [1.471, 9.816, 10.506], [9.894, 7.629, 8.782], [3.78, 9.206, 11.092], [5.708, 5.776, 7.234], [1.197, 8.036, 6.506], [1.401, 4.605, 15.159], [0.794, 8.129, 8.103], [0.125, 5.529, 6.952], [5.951, 8.107, 10.374], [8.999, 10.402, 8.531], [2.305, 1.253, 7.87], [4.014, 3.858, 12.628], [0.942, 1.291, 5.524], [7.701, 0.554, 7.828], [5.988, 5.991, 8.822], [3.509, 1.893, 8.777], [5.85, 0.29, 11.163], [0.926, 9.394, 13.291], [4.092, 5.492, 12.454], [0.524, 9.231, 5.653], [5.42, 9.278, 11.379], [2.785, -0.01, 11.005], [8.305, 0.736, 12.605], [8.339, 3.732, 8.6], [1.42, 5.939, 16.042], [3.242, 3.494, 8.786], [4.696, 9.592, 7.343], [5.389, 7.23, 6.573], [7.774, 2.646, 6.224], [4.857, 0.524, 6.641], [4.173, 8.086, 7.25], [8.65, 5.317, 10.834], [3.883, 7.493, 8.744], [3.593, 0.827, 5.658], [8.109, 3.899, 10.218], [2.872, 6.467, 12.742], [9.28, 6.576, 11.628], [1.544, 5.079, 7.612], [6.196, 0.616, 5.743], [5.523, 8.853, 12.917], [2.757, 0.598, 12.57], [10.062, 7.437, 10.382], [0.556, 6.672, 5.885], [9.118, 0.358, 10.069], [8.234, 7.399, 12.537], [10.387, 0.167, 6.011], [2.803, 8.039, 6.39], [2.924, 4.26, 7.381], [9.284, 1.261, 11.397], [10.269, 0.291, 7.621], [4.849, 2.387, 21.001], [8.224, 0.705, 21.617], [5.856, 4.147, 22.591], [9.667, 2.364, 18.758], [1.581, 5.893, 23.568], [4.922, 6.035, 20.794], [7.29, 2.338, 19.872], [1.352, 6.06, 19.721], [5.867, 2.076, 18.422], [3.278, 0.375, 17.608], [5.35, 0.19, 17.942], [8.226, 7.594, 21.623], [9.266, 0.644, 23.346], [8.517, 4.291, 17.488], [-0.058, 6.605, 15.946], [5.854, 0.646, 22.599], [8.052, 2.394, 23.693], [2.91, 7.645, 23.53], [6.744, 5.899, 21.973], [0.324, 4.307, 20.171], [1.778, 2.95, 17.276], [1.581, 9.39, 23.572], [3.717, 7.727, 21.625], [6.744, 2.395, 21.974], [2.194, 2.759, 15.391], [8.05, 5.889, 23.688], [0.268, 7.678, 20.382], [5.369, 5.758, 13.458], [7.252, 7.325, 18.023], [0.226, 0.553, 20.482], [9.268, 4.145, 23.333], [2.742, 7.625, 19.8], [8.549, 2.412, 16.804], [2.906, 0.642, 23.519], [-0.171, 2.386, 22.63], [5.488, 4.294, 18.478], [6.744, 9.396, 21.976], [8.302, 4.051, 21.562], [2.383, 5.875, 21.701], [8.05, 9.39, 23.699], [-0.172, 5.892, 22.632], [-0.172, 9.39, 22.641], [5.854, 7.646, 22.6], [0.541, 4.14, 24.406], [3.747, 4.087, 21.639], [3.844, 0.629, 21.668], [3.457, 4.261, 17.762], [8.978, 4.225, 19.547], [8.567, 6.271, 16.703], [3.901, 2.32, 18.312], [9.266, 7.645, 23.342], [8.828, 7.757, 19.685], [2.908, 4.146, 23.518], [9.705, 9.336, 18.813], [2.961, 0.403, 19.833], [2.313, 9.373, 21.71], [9.661, 6.135, 18.693], [6.578, 2.668, 16.65], [5.75, 6.135, 18.92], [4.822, 9.38, 21.142], [0.541, 0.645, 24.415], [8.864, 0.558, 19.643], [7.43, 5.774, 20.019], [7.287, 5.502, 15.404], [3.438, 1.087, 15.737], [1.58, 2.392, 23.566], [0.54, 7.639, 24.413], [7.444, 9.402, 20.0], [1.281, 9.505, 19.729], [2.895, 4.409, 19.727], [6.984, -0.048, 14.887], [2.416, 2.448, 21.678], [2.599, 7.008, 15.616], [7.966, 0.741, 17.728], [6.933, 9.422, 16.938], [9.948, 8.02, 14.214], [8.201, 8.015, 15.658], [3.925, 3.87, 15.827], [4.68, 10.366, 14.324], [3.205, 8.886, 17.35], [6.213, 2.07, 13.592], [1.337, 0.248, 18.073], [1.623, 7.828, 11.676], [8.587, 2.106, 14.855], [1.383, 2.267, 19.505], [0.077, 6.509, 12.585], [4.366, 6.429, 17.459], [6.646, 7.392, 14.066], [5.27, 2.367, 11.55], [5.806, 3.978, 14.779], [5.102, 8.303, 15.704]]}, "notes_on_the_results": {"known_limit": "Where our DFT code holds a lanthanide's 4f shell in the core, it uses pslibrary's PAW files with an added f projector. That projector was set by agreement with VASP, so a repeat in VASP isn't wholly independent. "}, "run_times": ["melt and quench of 2 cells with the learned potential PET-MAD, 64 runs (163 atoms): 2,043 to 5,479 s each on 4 vCPUs (AMD EPYC, Intel Xeon).", "r²SCAN relaxation in our DFT code, 127 runs (163 atoms): 131 to 1,026 s each on 16 vCPUs (AMD EPYC, Intel Xeon).", "HSE06 single point in our DFT code, 4 runs (163 atoms): 568 to 912 s each on 16 vCPUs (AMD EPYC, Intel Xeon)."]}